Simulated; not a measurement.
{"formula": "AlSb", "space_group": "F-43m", "property": "an insulator's quasiparticle gap, as photoemission measures it", "method": {"name": "G₀W₀, starting from the crystal as relaxed in r²SCAN+rVV10", "program": "dft", "settings": {"start": "PBE"}, "as_run": ["G₀W₀ from PBE, by the DFT code, on the structure that r²SCAN+rVV10 relaxed in the DFT code, with the screening's full dependence on frequency and without spin–orbit coupling or phonons."], "by_quantity": ["band gap, least direct gap: G₀W₀ from PBE"], "in_general": "One step of many-body perturbation theory corrects a starting functional's band edges for screened exchange and correlation. Excitons, phonons and spin–orbit coupling, which usually lower absorption edges, are left out. Started from r²SCAN it averaged 0.1 eV above 24 simple solids' measured gaps, and started from HSE06 0.3, scattering by 0.2. From r²SCAN, shallow filled d levels left gaps too narrow, by 1.4 eV in CuCl and 0.5 in ZnO, probably partly because our basis is incomplete. The DFT code calculates the quasiparticle levels. Our own scripts extrapolate them in plane waves and k-points, interpolate the corrections onto the crystal's denser bands, and for heavy atoms may estimate spin–orbit coupling from its effect in r²SCAN.", "caveats": ["One step of GW depends on its start. From PBE it usually leaves gaps too narrow, most with shallow filled d levels, or where it more than doubles PBE's gap."]}, "notes": ["G₀W₀ from PBE, by the DFT code, on the structure that r²SCAN+rVV10 relaxed in the DFT code, with the screening's full dependence on frequency and without spin–orbit coupling or phonons."], "structure": {"cell": {"a": 6.159}, "sites": [["Al", "4a", 0, 0, 0], ["Sb", "4c", 0.25, 0.25, 0.25]], "relaxed_in": "r²SCAN+rVV10", "starting_structure": "a measured one from the Crystallography Open Database"}, "values": {"band_gap_by_G₀W₀_from_PBE_in_eV": 1.84, "least_direct_gap_by_G₀W₀_from_PBE_in_eV": 2.26, "excess_of_the_least_direct_gap_over_the_band_gap_by_G₀W₀_from_PBE_in_eV": 0.42}, "notes_on_the_results": {"notes": ["Band gap by G₀W₀: 1.84 eV, indirect, from Γ to X. The least direct gap is 2.26 eV, at Γ.", "In PBE, G₀W₀'s two edge states lie 1.24 eV apart. With bare exact exchange in place of PBE's exchange and correlation they would lie 5.9 eV apart, so screening takes back 4.1 eV. The quasiparticles' weights Z are 0.77 at the top and 0.78 at the bottom.", "Convergence: 512 k-points, with the screening and the empty bands cut off at 100 eV, give an unconverged 1.69 eV. Extrapolating the mesh, from 128 and 512 points, changes that by +0.01 eV. Extrapolating the basis, by runs with harder PAW files and cutoffs of up to 600 eV on a coarser mesh, changes it by +0.14 eV. The numerical error is about ±0.06 eV, mostly from the basis.", "Spin–orbit coupling narrows r²SCAN's gap by 0.21 eV."], "on_the_method": {"caveats": ["The numerical error is about ±0.06 eV, mostly from the basis."], "uncertainty_of_the_calculation": {"band gap": "0.06 eV"}}}, "run_times": {"this_calculation": ["G₀W₀@PBE quasiparticle energies with their ground state, 6 runs (2 atoms): from 4 s (2×2×2 k-mesh, 142 bands, 100 eV screening cutoff) to 10 min (2×2×2 k-mesh, 1,965 bands, 600 eV screening cutoff) on 4 vCPUs (AMD EPYC), summing to 22 min.", "r²SCAN+rVV10 single point with band energies (2 atoms, 6×6×6 k-mesh, bands at 10 k-points): 2 s on 4 vCPUs (Intel Xeon).", "r²SCAN single point, 2 runs (2 atoms): 1 s (6×6×6 k-mesh) and 1 s (9×9×9 k-mesh) on 4 vCPUs (Intel Xeon).", "r²SCAN single point with band energies, 3 runs (2 atoms, 6×6×6 k-mesh): from 1 s (bands at 1 k-point) to 2 s (bands at 19 k-points) on 4 vCPUs (Intel Xeon), summing to 5 s.", "r²SCAN+SOC single point with band energies (2 atoms, 6×6×6 k-mesh, with a search for the band edges over many further k-points): 7 s on 4 vCPUs (Intel Xeon).", "Together these used 90 vCPU-minutes."]}}